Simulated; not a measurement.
{"formula": "Ba2SrIn3", "space_group": "Cmmm", "property": "Bader charges", "method": {"name": "r²SCAN, with Bader's analysis of the density", "program": "our DFT code", "known_error": "In our tests on over 100 crystals, our DFT code's and VASP's mean charges of an element differed by 0.01 e in the median, and by about 0.3 e at most, in perchlorates, where our DFT code's match a calculation with all the electrons."}, "notes": ["Sites are numbered by element in the order of the structure's list, and are given only where an element's atoms differ by 0.05 e or more.", "A Bader charge is not an oxidation state: in a salt it's usually smaller, and in an alloy it also counts how the atoms share the space.", "Our own script averages the atoms' charges, and gives any maximum of the density on a bond between two like atoms of a non-metal or metalloid to those atoms.", "Electrons between the atoms, as in an electride, count as an atom's unless the density has a maximum there."], "values": {"mean_charges_e": {"Ba": 1.12, "Sr": 1.29, "In": -1.17}, "charges_of_unlike_sites_e": {"Ba1": 1.13, "Ba2": 1.08, "Ba3": 1.13}, "mean_basin_volumes_Å3": {"Ba": 31.4, "Sr": 22.0, "In": 45.7}}, "structure": {"cell": {"a": 5.939, "b": 17.902, "c": 8.339}, "sites": [["Ba", "2a", 0, 0, 0], ["Ba", "2d", 0, 0, 0.5], ["Ba", "4i", 0, 0.3357, 0], ["Sr", "4j", 0, 0.3344, 0.5], ["In", "4l", 0, 0.5, 0.2699], ["In", "8n", 0, 0.1722, 0.2763]], "relaxed_in": "r²SCAN", "starting_structure": "a calculated one from the Alexandria database"}, "ground_state": {"method": "r²SCAN", "program": "our DFT code", "energy_above_hull_meV_per_atom": 44, "magnetic_order": "none"}, "run_times": {"this_property": ["Our DFT code, r²SCAN single point with Bader charges (12 atoms, 192 k-points): 9 s on 16 vCPUs (AMD EPYC)."]}}